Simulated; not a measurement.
{"formula": "LaYTeO6", "space_group": "P-31c", "property": "relaxed structure and formation energy", "method": {"name": "r²SCAN", "program": "dft", "known_error": "On oxides and halides in our tests, it missed measured formation enthalpies by 0.07 eV per atom and volumes by 1% on average. Its competing phases and elements may have used any of our builds. Put on one zero, their energies agreed within 0.13 meV per atom in nine of ten, but about one magnetic run in fifty ended in another state."}, "notes": ["A learned potential took the relaxation's first steps, and DFT finished it. No distortion of lower symmetry was looked for, except any that an order of spins or orbitals brings, so the crystal may be unstable against one.", "The values with spin–orbit coupling rest on a further run, with no atom moved. All the others leave it out.", "The hull is built from a list of measured and predicted phases of these elements, in the same method. Most of those were relaxed by a learned potential and then loosely by DFT, which in a few left the potential's cell as it was.", "In our tests the cohesive energies of 22 transition metals missed by 0.4 eV per atom on average, and a compound carries its elements' errors in proportion.", "Our list of phases has no other structure of this formula, so none was compared.", "The gap in r²SCAN is typically 20 to 30% too narrow, by our tests."], "values": {"formation_energy_eV_per_atom": -2.684, "energy_above_hull_meV_per_atom": 81, "cohesive_energy_eV_per_atom": 5.72, "band_gap_eV": 4.06, "gap_is_direct": true, "least_direct_gap_eV": 4.06, "density_g_per_cm3": 5.58, "volume_Å3_per_atom": 14.93, "magnetic_order": "none", "formation_energy_with_spin_orbit_eV_per_atom": -2.676, "band_gap_with_spin_orbit_eV": 4.07, "least_direct_gap_with_spin_orbit_eV": 4.07, "dimensions_of_bonding": 3, "is_polar": false, "nearest_neighbours_Å": {"Te–O": 1.93, "Y–O": 2.26, "La–O": 2.47}, "neighbours": {"La": "6 O at 2.47 Å [LaO₆ octahedron]", "Y": "6 O at 2.26 Å [YO₆ octahedron, angles 72 to 99°]", "Te": "6 O at 1.93 Å [TeO₆ octahedron]", "O": "1 Te at 1.93 Å, 1 Y at 2.26 Å and 1 La at 2.47 Å"}, "lowest_mixture_of_other_formulas": [{"formula": "La2TeO6", "space_group": "P2_12_12_1", "share_of_atoms": 0.5, "formation_energy_eV_per_atom": -2.741, "structure_is_from": "the Materials Project"}, {"formula": "Y2TeO6", "space_group": "P2_12_12_1", "share_of_atoms": 0.5, "formation_energy_eV_per_atom": -2.789, "structure_is_from": "the Materials Project"}], "energy_above_that_mixture_meV_per_atom": 81}, "structure": {"cell": {"a": 5.582, "c": 9.959}, "sites": [["La", "2b", 0, 0, 0], ["Y", "2c", "1/3", "2/3", 0.25], ["Te", "2d", "2/3", "1/3", 0.25], ["O", "12i", 0.0439, 0.3835, 0.6406]], "relaxed_in": "r²SCAN", "before_relaxation": {"source": "a calculated one from the Alexandria database", "space_group": "P-31c", "cell": {"a": 5.628, "c": 10.021}, "sites": [["La", "2b", 0, 0, 0], ["Y", "2c", "1/3", "2/3", 0.25], ["Te", "2d", "2/3", "1/3", 0.25], ["O", "12i", 0.0428, 0.3812, 0.6399]]}}, "notes_on_the_results": {"notes": ["Through its 6 O, La shares corners with 6 Y and 6 Te. Through its 6 O, Y shares edges with 3 Te, and corners with 6 La. Through its 6 O, Te shares edges with 3 Y, and corners with 6 La.", "The formation energy is relative to double hcp La, hcp Y (ferromagnetic in r²SCAN, unlike the real metal; the moments lower that metal by about 40 meV per Y atom), trigonal Te and O₂ molecules.", "No moments survive from a start with parallel spins.", "The band gap is direct, at M."]}, "run_times": {"relaxation_and_ground_state": ["The learned potential PET-MAD, first guess at the structure, which DFT may not use (18 atoms): 12 s on 4 vCPUs (AMD EPYC).", "r²SCAN single point, 3 runs (18 atoms): from 8 s (32 k-points) to 15 s (48 k-points, spin-polarised) on 4 vCPUs (AMD EPYC), summing to 37 s.", "r²SCAN relaxation (18 atoms, 48 k-points, 4 steps): 14 s on 4 vCPUs (AMD EPYC).", "r²SCAN single point with band energies (18 atoms, 48 k-points, bands at 51 k-points): 7 s on 16 vCPUs (AMD EPYC).", "r²SCAN single point with band energies (18 atoms, 48 k-points, bands at 9 k-points): 10 s on 4 vCPUs (AMD EPYC).", "r²SCAN+SOC single point with band energies (18 atoms, 32 k-points, bands at 8 k-points): 9 s on 16 vCPUs (AMD EPYC).", "Together these used 9.1 vCPU-minutes."]}}